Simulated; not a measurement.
{"formula": "V3Fe2Ga2", "space_group": "R-3m", "property": "plasma frequency and Fermi velocity", "method": {"name": "r²SCAN", "program": "The DFT code and BoltzTraP2 26.3.1", "known_error": "In our tests on 28 metals, its plasma frequencies missed the measured ones by 13% in the median and were mostly too high, most of all in the magnets Fe and FeSn, at 1.7 and 2.6 times the measured."}, "notes": ["BoltzTraP2 interpolated the bands from 338 irreducible k-points. The sums over the Fermi surface are at 300 K, without spin–orbit coupling. The plasma frequency is Drude's, unscreened. All electrons are taken to have one mean free path λ, which isn't calculated. Correlations that make electrons heavier are left out.", "These are the figures of the magnetic order that is given, and can change much with that order.", "The remaining notes are on the crystal's structure and ground state.", "r²SCAN puts the magnetic metals Cr, Fe and Co too low in energy beside many of their compounds, so one that has been made can seem unstable, most of all where that element is among its competing phases.", "r²SCAN can give a metal moments that are too large, or that the real one lacks, and can choose the wrong order."], "values": {"plasma_frequency_eV": 2.07, "rms_fermi_velocity_1e5_m_per_s": 1.96, "resistivity_times_mean_free_path_1e-16_ohm_m2": 23.6, "lowest_plasma_frequency_eV": 1.13, "highest_plasma_frequency_eV": 2.4, "resistivity_times_mean_free_path_along_best_axis_1e-16_ohm_m2": 17.7, "resistivity_times_mean_free_path_along_worst_axis_1e-16_ohm_m2": 68.1}, "structure": {"cell": {"a": 4.186, "c": 17.832}, "sites": [["V", "3a", 0, 0, 0], ["V", "6c", 0, 0, 0.1485], ["Fe", "6c", 0, 0, 0.2825], ["Ga", "6c", 0, 0, 0.4235]], "relaxed_in": "r²SCAN", "starting_structure": "a calculated one from the Alexandria database"}, "ground_state": {"method": "r²SCAN", "program": "dft", "energy_above_hull_meV_per_atom": 66, "magnetic_order": "antiferromagnetic"}, "notes_on_the_results": {"notes": ["The plasma frequency is 2.40 eV in the ab plane and 1.13 along c, with a root mean square of 2.07. On their own k-mesh, these sums have 0.55 states per eV and atom at the Fermi level.", "The resistivity times λ is 17.7 × 10⁻¹⁶ Ω m² in the ab plane and 68.1 along c, with a harmonic mean of 23.6."]}, "run_times": {"this_property": ["r²SCAN single point with band energies, 5 runs (14 atoms, 675 k-points, spin-polarised): from 18 s (bands at 49 k-points) to 46 s (bands at 320 k-points) on 16 vCPUs (AMD EPYC), summing to 2.9 min.", "BoltzTraP2, band interpolation and Boltzmann transport, 3 runs (14 atoms, 14 bands): from 6 s (130 irreducible k-points) to 7 s (49 irreducible k-points) on 4 vCPUs (AMD EPYC), summing to 19 s.", "Together these used 48 vCPU-minutes."]}}